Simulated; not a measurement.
{"formula": "Ca3Y3Ge4", "space_group": "Amm2", "property": "Bader charges", "method": {"name": "r²SCAN, with Bader's analysis of the density", "program": "our DFT code", "known_error": "In our tests on over 100 crystals, our DFT code's and VASP's mean charges of an element differed by 0.01 e in the median, and by about 0.3 e at most, in perchlorates, where our DFT code's match a calculation with all the electrons."}, "notes": ["Sites are numbered by element in the order of the structure's list, and are given only where an element's atoms differ by 0.05 e or more.", "A Bader charge is not an oxidation state: in a salt it's usually smaller, and in an alloy it also counts how the atoms share the space.", "Our own script averages the atoms' charges, and gives any maximum of the density on a bond between two like atoms of a non-metal or metalloid to those atoms.", "Electrons between the atoms, as in an electride, count as an atom's unless the density has a maximum there."], "structure": {"cell": {"a": 4.345, "b": 10.677, "c": 10.867}, "sites": [["Ca", "2a", 0, 0, 0], ["Ca", "4e", 0.5, 0.247, 0.0747], ["Y", "2a", 0, 0, 0.6515], ["Y", "4d", 0, 0.1751, 0.3263], ["Ge", "2b", 0.5, 0, 0.2153], ["Ge", "2b", 0.5, 0, 0.4481], ["Ge", "4e", 0.5, 0.1199, 0.8199]], "relaxed_in": "r²SCAN", "starting_structure": "a calculated one from the Alexandria database"}, "values": {"mean_charges_e": {"Ca": 1.26, "Y": 1.19, "Ge": -1.84}, "charges_of_unlike_sites_e": {"Ca1": 1.3, "Ca2": 1.24, "Y1": 0.87, "Y2": 1.35}, "mean_basin_volumes_Å3": {"Ca": 15.4, "Y": 23.1, "Ge": 34.2}}, "ground_state": {"method": "r²SCAN", "program": "our DFT code", "energy_above_hull_meV_per_atom": 88, "magnetic_order": "none"}, "run_times": {"this_property": ["Our DFT code, r²SCAN single point with Bader charges (10 atoms, 350 k-points): 42 s on 4 vCPUs (AMD EPYC)."]}}